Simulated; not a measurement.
{"property": "migration barrier of a dopant or an impurity", "host": "BeO", "host_structure": "wurtzite", "guest": "Pd", "defect": "interstitial Pd", "charge": 0, "unpaired_electrons": 0, "choice_of_charge": "A rough first look in r²SCAN tried the charges +2, +1 and 0. This one was taken as the lowest of those over part of the gap. It needn't be the stable one at a given Fermi level.", "definition": "The highest point of the lowest path that was found on which the guest can travel without end in at least one direction, counted from the defect's lowest form (a form is a relaxed local minimum), at a fixed charge and spin. As for diffusion in equilibrium, the path needn't pass through that form, though a guest that starts there has to get out of it first. The guest may take a host atom's site while that atom stays beside it (within 3.3 Å for the lowest form, unless the path has a lower one, and about 4.6 Å on the way, or 0.3 Å more in the larger cell). It leaves out the energy to form the defect, and any trapping at others.", "method": "Plane-wave PAW DFT in our DFT code, on the host's r²SCAN lattice, with the supercell fixed and all atoms free. Forms were relaxed from many starts and joined by climbing-image elastic bands, in r²SCAN at 420 eV, in 144 sites with one mean-value k-point. The search then went on from its low forms and hops in 432 sites with the Γ point. In all it took 101 relaxations and 101 bands in r²SCAN. r²SCAN's barrier is from single points on the deciding structures, at 520 eV with one mean-value k-point. HSE06's adds to each of those the change from r²SCAN to HSE06 in the 144-site cell, where both relaxed the forms and the bands. HSE06 had no search of its own. The barrier has no spin polarisation. Single points at 420 eV, with the searches' k-points, then tested the lowest form and the highest saddle against r²SCAN's triplet and, if that lay under 2.5 eV above, against a start with opposite spins. Warnings about magnetism can come from those. There is no zero-point, thermal, spin–orbit or added dispersion term.", "known_errors": "Against measured barriers of interstitials, r²SCAN missed 13 in covalent semiconductors, mostly silicon, by 0.11 eV on average (at worst 0.75 too low); 5 of H, Li and He in TiO₂, SnO₂ and In₂O₃ by 0.42 eV on average (at worst 1.15 too low); and 10 loosely measured ones, most in nitrides, by 0.43 eV on average (at worst 1.15 too low). HSE06 did about as well. None was of a halogen or in HfO₂, ZrO₂ or Al₂O₃, and a measured barrier can include trapping or be along a harder direction. The search can miss a lower form or path. A second one, with other random starts and twice the effort, moved 3 of 97 barriers by over 0.1 eV. VASP, on the same structures, came within 0.02 eV of 18 r²SCAN barriers of closed-shell defects in hosts with a gap, on average, and 0.11 at worst.", "migration_barrier_eV": {"r2SCAN": 0.6, "HSE06": 0.56}, "r2SCAN_barrier_is_for_travel": "within the (0 0 1) plane", "directions": {"about": "These are r²SCAN's as relaxed, and those by extent count from form A. Directions and planes are in the conventional cell, and stand for their equivalents, which together may span more dimensions than one path does. All but the lowest had a lighter search, and so are upper bounds.", "r2SCAN_barriers_by_extent_of_travel_eV": {"within the (0 0 1) plane": 0.6, "in all three dimensions": 1.17}}, "path": {"about": "Structures and energies here are r²SCAN's as relaxed, before the final single points, and energies count from form A. A letter stands for all of a form's copies by symmetry, and a hop may be taken either way. Up to five of the lowest forms are listed, with those on the path. Other atoms than those named may lie well off their sites.", "forms": {"A": {"r2SCAN_energy_eV": 0.0, "is": "Pd 0.8 Å from a site of Be, with a displaced Be atom 1.9 Å from it. Nearest to the guest are 1 Be at 1.90 Å, 2 O at 1.94 Å and 3 Be at 2.18 to 2.34 Å."}, "B": {"r2SCAN_energy_eV": 0.19, "is": "Pd 0.6 Å from a site of Be, with a displaced Be atom 2.0 Å from it. Nearest to the guest are 1 Be at 1.96 Å, 2 O at 1.96 to 1.98 Å, 3 Be at 2.27 to 2.41 Å and 2 O at 2.40 Å."}, "C": {"r2SCAN_energy_eV": 0.23, "is": "Pd on a site of Be, with a displaced Be atom 2.0 Å from it. Nearest to the guest are 1 Be at 1.96 Å and 4 O at 2.10 to 2.19 Å."}, "D": {"r2SCAN_energy_eV": 0.29, "is": "Pd between the sites. Nearest to the guest are 1 Be at 1.88 Å, 2 O at 1.92 Å, 4 Be at 2.20 to 2.30 Å and 1 O at 2.31 Å."}, "E": {"r2SCAN_energy_eV": 0.3, "is": "Pd between the sites. Nearest to the guest are 4 Be at 1.93 to 2.35 Å, 2 O at 1.94 to 1.96 Å and 1 O at 2.28 Å."}, "F": {"r2SCAN_energy_eV": 0.31, "is": "Pd between the sites. Nearest to the guest are 3 Be at 1.96 to 2.13 Å, 3 O at 2.00 to 2.14 Å and 1 Be at 2.45 Å."}}, "hops": [{"hop": 1, "between": ["F", "A"], "largest_moves": "Pd by 1.6 Å and Be by 1.1 Å", "r2SCAN_energies_along_it_eV": [0.31, 0.3, 0.32, 0.4, 0.6, 0.39, 0.05, 0.0], "is_the_highest": true}, {"hop": 2, "between": ["F", "E"], "largest_moves": "Pd by 0.7 Å", "r2SCAN_energies_along_it_eV": [0.31, 0.32, 0.3, 0.3, 0.3]}, {"hop": 3, "between": ["F", "E"], "largest_moves": "Be by 0.4 Å and Pd by 0.3 Å", "r2SCAN_energies_along_it_eV": [0.31, 0.32, 0.31, 0.3, 0.3]}, {"hop": 4, "between": ["A", "A"], "largest_moves": "Pd by 1.1 Å and Be by 1.0 Å", "r2SCAN_energies_along_it_eV": [0.0, 0.12, 0.36, 0.24, 0.04, 0.0]}], "a_sequence_of_hops_that_repeats": [1, 2, 3, 1, 4], "at_the_highest_saddle": "Nearest to the guest are 3 Be at 1.99 to 2.14 Å, 2 O at 1.99 to 2.02 Å, 2 O at 2.28 to 2.33 Å and 2 Be at 2.38 to 2.40 Å."}, "r2SCAN_as_relaxed_by_sites_in_the_supercell_eV": {"144": 0.6, "432": 0.6, "144, for the larger cell's form and saddle": 0.6}, "structures": {"about": "The cells are the host's r²SCAN ones. The atoms are those within 4.5 Å of the guest, in Å from it, as r²SCAN relaxed them. The saddle needn't lie beside the lowest form.", "space_group": "P6_3mc (186)", "conventional_cell_ang": [[2.69, 0.0, 0.0], [-1.345, 2.33, 0.0], [0.0, 0.0, 4.37]], "supercell_ang": [[0.0, 13.979, 0.0], [-12.106, 6.99, 0.0], [0.0, 0.0, 17.479]], "lowest_form": ["Pd 0.00 0.00 0.00", "Be 1.01 0.60 -1.50", "O 0.62 0.37 1.80", "O -1.28 -0.73 -1.27", "Be -0.91 -0.51 1.92", "Be -0.91 -2.09 -0.48", "Be -2.28 0.28 -0.48", "O 2.13 -0.48 -1.21", "O 0.63 2.11 -1.21", "O -0.88 -2.07 1.26", "O -2.25 0.30 1.26", "Be 1.93 -0.47 1.85", "Be 0.55 1.93 1.85", "Be 1.86 -1.98 -0.47", "Be -0.80 2.62 -0.47", "Be -0.94 -0.53 -2.75", "O 1.87 -1.99 1.20", "O -0.81 2.64 1.20", "O 0.51 -2.79 -1.02", "O -2.17 1.86 -1.02", "O 0.58 0.35 -3.08", "Be 0.51 -2.79 1.75", "Be -2.17 1.86 1.75", "Be 3.31 0.32 -0.47", "Be 1.92 2.73 -0.47", "O 3.23 0.31 1.19", "O 1.88 2.67 1.19", "Be 2.07 -0.57 -2.81", "Be 0.53 2.10 -2.81", "O -0.89 -0.50 3.51", "O -2.24 -2.90 -0.99", "O -3.64 -0.47 -0.99", "O 3.24 1.88 -1.02", "Be 0.52 -2.80 -2.67", "Be -2.18 1.87 -2.67", "Be 0.54 0.33 3.88", "O -0.81 -2.06 -3.26", "O -2.20 0.35 -3.26", "Be -2.21 -2.83 1.76", "Be -3.57 -0.47 1.76", "O 1.96 -0.51 3.50", "O 0.53 1.97 3.50", "Be 3.21 1.87 1.73", "Be -3.55 -2.03 -0.45", "O -3.54 -2.03 1.21", "O 1.89 -2.06 -3.24", "O -0.85 2.69 -3.24", "O 3.22 -2.79 -1.00", "Be 0.52 -4.34 -0.46", "O -0.82 4.21 -1.00", "Be -3.51 2.64 -0.46", "O 0.52 -2.79 3.40", "Be -2.18 -2.81 -2.64", "Be -3.54 -0.45 -2.64", "O -2.16 1.87 3.40"], "highest_saddle": ["Pd 0.00 0.00 0.00", "Be -0.70 -0.80 -1.68", "O -0.67 -0.88 1.65", "O -0.81 0.90 -1.61", "Be -0.83 0.78 1.71", "Be 1.05 1.77 -0.61", "O 1.02 1.78 0.99", "O 0.85 -1.60 -1.46", "Be 2.14 -0.74 -0.74", "Be 0.79 -1.57 1.63", "O 2.16 -0.74 0.97", "Be -1.97 1.59 -0.77", "O 2.20 0.85 -1.29", "O -1.99 1.62 0.97", "Be 2.19 0.85 1.52", "O -2.03 -1.59 -1.41", "Be -2.03 -1.60 1.61", "Be 0.77 -3.06 -0.74", "O 0.77 -3.05 0.93", "Be -0.62 0.93 -3.12", "O -0.60 0.91 3.25", "Be -3.28 -0.74 -0.73", "O -3.28 -0.75 0.94", "O 0.80 3.18 -1.26", "Be 0.87 -1.59 -3.04", "O -0.60 -0.79 -3.43", "O -3.32 0.81 -1.27", "Be 0.82 3.23 1.51", "Be -0.60 -0.78 3.57", "Be -1.94 -3.08 -0.73", "O 0.87 -1.56 3.25", "Be 2.13 0.83 -2.94", "Be -3.32 0.81 1.48", "O -1.95 -3.08 0.93", "O 2.13 0.82 3.16", "O -1.94 3.16 -1.26", "O 0.79 1.61 -3.50", "Be 3.53 1.61 -0.71", "O 3.48 -1.51 -1.26", "O 3.54 1.61 0.94", "Be -1.93 3.17 1.49", "Be -2.07 -1.61 -3.04", "Be -0.58 3.92 -0.71", "Be 3.49 -1.51 1.49", "O -0.57 3.93 0.94", "O -0.59 -3.84 -1.27", "Be 0.78 1.63 3.69", "Be -0.59 -3.82 1.47", "O 2.14 -0.72 -3.50", "O -2.07 -1.59 3.27", "Be 2.16 -0.74 3.71", "Be 0.77 3.16 -2.92", "O -2.00 1.64 -3.56", "Be -3.30 0.83 -2.93"]}, "warnings_in_any_run_including_those_set_aside": {"cutoff_below_recommended": "The cutoff of 420 eV is below the recommended 500 eV.", "changed_orbitals": "An atom's p, d or f electrons moved to other orbitals or atoms between two SCF runs.", "neb_end_point": "The first end point is at least 0.016 eV higher than another geometry on the same side of the energy maximum, so the barrier from this end point is underestimated."}, "run_times": ["a first look at one charge, with several r²SCAN relaxations side by side, in our DFT code (145 atoms): 189 s on 16 vCPUs (AMD EPYC).", "a stretch of the search, which is many r²SCAN relaxations and elastic bands, in our DFT code, 3 runs (145 to 433 atoms): 1,771 to 6,213 s each on 16 vCPUs (AMD EPYC).", "r²SCAN single point, in our DFT code, 2 runs (145 atoms): 17 to 21 s each on 16 vCPUs (AMD EPYC).", "r²SCAN single point, at the higher cutoff and on the finer mesh, in our DFT code, 7 runs (433 atoms): 75 to 85 s each on 16 vCPUs (AMD EPYC).", "relaxations in r²SCAN and then in HSE06, in our DFT code, 2 runs (145 atoms): 102 to 109 s each on 16 vCPUs (AMD EPYC).", "elastic bands in r²SCAN and then in HSE06, with their ends' relaxations, in our DFT code, 5 runs (145 atoms): 314 to 472 s each on 16 vCPUs (AMD EPYC).", "HSE06 single point, in our DFT code (145 atoms): 63 s on 16 vCPUs (AMD EPYC).", "r²SCAN single points that test a closed shell against spin-polarised states, in our DFT code, 3 runs (145 to 433 atoms): 55 to 174 s each on 16 vCPUs (AMD EPYC)."]}